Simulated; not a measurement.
{"formula": "LiDyTe2", "space_group": "P-3m1", "property": "refractive index and optical absorption", "method": {"name": "r²SCAN+rVV10 by independent particles, moved to HSE06's gap, without excitons, local fields, phonons or spin–orbit coupling", "program": "our DFT code", "known_error": "We have no test with 4f electrons held in the core, and in our tests on 54 other crystals with direct gaps over 1.2 eV, it missed the refractive index measured below the gap by 3% on average."}, "notes": ["If p, d or f levels of Te form a band edge, spin–orbit coupling mixes them, which can shrink the spread between polarisations. The 4f electrons of Dy are held in the core, so every transition from or to them is missing, and the real crystal can absorb light below these onsets.", "The onsets share the error of HSE06's gap. In our tests on six semiconductors with 4f electrons in the core, HSE06's gap was narrower than the measured one, mostly an edge of absorption, by 0.35 eV on average and by up to 0.6.", "The remaining notes are on the crystal's structure and ground state.", "Dy is calculated as trivalent, with its 4f electrons held in the core, so their moment and levels are left out. Its PAW file is pslibrary's, regenerated with an added f projector that was set by agreement with VASP.", "Without spin–orbit coupling, a narrow gap in r²SCAN+rVV10 of a compound of Sb, Te, Hg or Tl can be too wide as well as too narrow.", "With spin–orbit coupling a gap in r²SCAN+rVV10 is usually too narrow, so it needn't be nearer the real one than the gap without.", "The ground state's values with spin–orbit coupling are our DFT code's without it, plus the changes that VASP finds in r²SCAN, since our DFT code can't add it with our PAW files that hold 4f electrons in the core."], "caution": "Some of these results are doubtful; see the notes after them.", "values": {"refractive_index_at_long_wavelengths": 2.83, "electronic_permittivity": 8.03, "refractive_index_at_589_nm": 3.37, "refractive_index_at_589_nm_by_polarisation": {"across c": 3.47, "along c": 3.17}, "birefringence_at_long_wavelengths": 0.115, "birefringence_at_589_nm": 0.29, "abbe_number": null, "onset_of_direct_absorption_at_1_per_μm_eV": 2.37, "onset_above_band_gap_eV": 0.88, "onset_of_direct_absorption_at_10_per_μm_eV": 2.52, "direct_absorption_at_589_nm_per_μm": 0, "efficiency_of_an_ideal_solar_cell_0.5_μm_thick_by_direct_absorption_percent": 8.4}, "structure": {"cell": {"a": 4.272, "c": 7.109}, "sites": [["Li", "1a", 0, 0, 0], ["Dy", "1b", 0, 0, 0.5], ["Te", "2d", "1/3", "2/3", 0.2439]], "relaxed_in": "r²SCAN+rVV10", "starting_structure": "a calculated one from the Alexandria database"}, "ground_state": {"method": "r²SCAN+rVV10", "program": "our DFT code", "energy_above_hull_meV_per_atom": 0, "magnetic_order_without_4f_moments": "none"}, "notes_on_the_results": {"notes": ["Every transition is moved up by 0.38 eV, which makes the least direct gap 2.37 eV, as in HSE06. The band gap in HSE06 is 1.48 eV, and without phonons nothing is absorbed between the two.", "The transition across r²SCAN+rVV10's least direct gap, at L, is allowed: its Kane energy 2|p|²/m is 1.99 eV, as a mean over polarisations (3.0 across c and 0.00 along c).", "Some polarisation reaches 1 per μm at 2.37 eV, and at 2.50 eV all of them do, a spread of 0.13 eV. By axis, it is first reached at 2.37 eV across c and 2.50 eV along c.", "Up to 9 eV, the mean ε₂, smoothed by 0.1 eV, has peaks of 14 at 3.0 eV, 11 at 5.7 eV and 7.8 at 7.3 eV.", "The mean index rises by 1.0630 from 656 to 486 nm, for an Abbe number of 2.2, which doesn't count, since the crystal absorbs at or near those wavelengths.", "Sunlight (AM1.5G) offers 29.6 mA/cm² above the band gap of 1.48 eV, of which a film 500 nm thick on a mirror, with no reflection at its front, absorbs 7.9 by direct transitions. With only the radiative loss of a perfect absorber with that gap, a film's efficiency would be 8.4%. With so indirect a gap a real film also absorbs with a phonon's help, as silicon does, and could be far more efficient.", "Spin–orbit coupling, which is left out, narrows the least direct gap by an estimated 0.22 eV, and may move the onsets by as much. A solar cell's efficiency could be far from this one.", "The remaining notes are on the crystal's structure and ground state.", "The ground state's band edges weren't searched for again with spin–orbit coupling, so its gap with that may be too wide."]}, "run_times": {"this_property": ["Our DFT code, HSE06 single point with band energies (4 atoms, 196 k-points, bands at 2 k-points): 66 s on 16 vCPUs (Intel Xeon).", "Our DFT code, r²SCAN+rVV10 single point with independent-particle optics (4 atoms, 196 k-points, 49 bands, k·p interpolation between the k-points): 34 s on 4 vCPUs (Intel Xeon).", "Our DFT code, r²SCAN+rVV10 single point with independent-particle optics (4 atoms, 196 k-points, 1 k-point for the optics, 14 empty bands): 16 s on 4 vCPUs (Intel Xeon).", "Together these used 21 vCPU-minutes."]}}